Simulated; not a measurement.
{"formula": "Zr13Bi3", "space_group": "Amm2", "property": "orbital make-up of the electronic states", "method": {"name": "r²SCAN, with Löwdin's projections of the states", "program": "our DFT code", "known_error": "In our tests on 61 crystals, our DFT code and VASP agreed within 0.05 eV on a centre and 1 point on a share nine times in ten, but another choice of orbitals often changes a share by 10 to 60% of itself, and typically moves a centre by 0.1 eV, or by 0.3 for an early metal's d and 0.7 for a metal's p."}, "notes": ["Our DFT code projects the states on free atoms' orbitals, made orthogonal by Löwdin's method, and our own script averages over energy, so counts and shares are approximate.", "A shell's centre is the mean energy of the middle 80% of its filled states, over all its element's atoms, and its marks are the means around their 10% and 90% points. Its count includes its share of the bonds, so a formally empty shell has one too.", "Energies are from the Fermi level, and states are counted down to −17 eV. A shell may have gaps between its marks, so its centre is a mean and needn't be a level. Weight in a distant band can pull a mark far out, and the centre too.", "Densities of states are of both spins, and are converged to about 5%, except beside narrow peaks and in dips. Those at the Fermi level are averaged over about 0.1 eV, so beside a steep edge they take in its tail.", "The rest of the states lies in shells that aren't named, such as most elements' outer s, or in no orbital, as between the atoms. Most metals' empty p shells aren't projected on, so their neighbours' counts and shares take in part of that weight.", "These states are calculated without spin–orbit coupling, which would split Bi 6p."], "values": {"filled_shells": {"Zr 4d": {"electrons_per_atom": 3.1, "centre_eV": -1.38, "lower_mark_eV": -3.3, "upper_mark_eV": -0.3}, "Bi 6s": {"electrons_per_atom": 1.6, "centre_eV": -11.66, "lower_mark_eV": -12.2, "upper_mark_eV": -9.4}, "Bi 6p": {"electrons_per_atom": 3.6, "centre_eV": -3.49, "lower_mark_eV": -4.9, "upper_mark_eV": -1.3}}, "states_at_the_fermi_level_per_eV_per_atom": 0.99, "mean_states_per_eV_per_atom_in_ranges_from_the_fermi_level": {"−1.5 to 0 eV": 1.15, "−0.3 to 0 eV": 1.08, "0 to 0.3 eV": 0.9, "0 to 1.5 eV": 0.99}, "shares_at_the_fermi_level_percent": {"Zr 4d": 84, "Bi 6p": 3, "the rest": 12}, "states_at_the_fermi_level_per_eV_per_atom_of_its_element": {"Zr 4d": 1.03, "Bi 6s": 0.025, "Bi 6p": 0.18}}, "structure": {"cell": {"a": 8.488, "b": 9.178, "c": 9.702}, "sites": [["Zr", "2a", 0, 0, 0], ["Zr", "2a", 0, 0, 0.4714], ["Zr", "2b", 0.5, 0, 0.4847], ["Zr", "4c", 0.2553, 0, 0.246], ["Zr", "4d", 0, 0.2422, 0.2324], ["Zr", "4e", 0.5, 0.2352, 0.7358], ["Zr", "8f", 0.2531, 0.2427, 0.9816], ["Bi", "2b", 0.5, 0, 0.0153], ["Bi", "4c", 0.2368, 0, 0.719]], "relaxed_in": "r²SCAN", "starting_structure": "a calculated one from the Alexandria database"}, "ground_state": {"method": "r²SCAN", "program": "our DFT code", "energy_above_hull_meV_per_atom": 75, "magnetic_order": "none"}, "notes_on_the_results": {"notes": ["Within 1.5 eV of the Fermi level the density of states, per eV and atom and averaged over about 0.1 eV, is highest (1.39) at −1.10 eV. Within 1.5 eV of the Fermi level it is lowest (0.85) at +0.90 eV."]}, "run_times": {"this_property": ["Our DFT code, r²SCAN single point with density of states (16 atoms, 180 k-points, 800-point k-mesh for the density of states): 57 s on 16 vCPUs (AMD EPYC)."]}}